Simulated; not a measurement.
{"formula": "Ba2Mg2Sb3", "space_group": "C2/m", "property": "band gap", "method": {"name": "HSE06, without phonons or spin–orbit coupling, but for the values that name the coupling", "program": "dft", "known_error": "In our tests on 27 semiconductors to which it gave under 1 eV, HSE06 missed the measured gap by 0.2 eV on average."}, "notes": ["HSE06's band edges were sought on its k-mesh, at points where the ground state's bands lie at or near their edges, and where its own levels pointed to a narrower gap. So a place that symmetry doesn't fix is usually taken from those bands, and is only rough.", "The change that spin–orbit coupling makes to the gap is from HSE06 made self-consistent with it.", "Coordinates of k are in the reciprocal axes of the conventional cell."], "structure": {"cell": {"a": 18.174, "b": 4.817, "c": 13.476, "beta": 126.14}, "sites": [["Ba", "4i", 0.1088, 0, 0.4554], ["Ba", "4i", 0.2327, 0, 0.8346], ["Mg", "4i", 0.0855, 0, 0.1526], ["Mg", "4i", 0.4636, 0, 0.1847], ["Sb", "4i", 0.111, 0, 0.9598], ["Sb", "4i", 0.3466, 0, 0.6992], ["Sb", "4i", 0.4252, 0, 0.3727]], "relaxed_in": "r²SCAN+rVV10", "starting_structure": "a calculated one from the Alexandria database"}, "values": {"band_gap_eV": 0.72, "gap_type": "indirect", "valence_top_at": "zone-boundary point k = (1, 0, 0)", "conduction_bottom_at": "zone-boundary point k = (1, 0, −0.5)", "least_direct_gap_eV": 0.78, "least_direct_gap_at": "near k = (0.58, 0, 0.02)", "band_gap_with_spin_orbit_eV": 0.69, "least_direct_gap_with_spin_orbit_eV": 0.74}, "ground_state": {"method": "r²SCAN+rVV10", "program": "dft", "energy_above_hull_meV_per_atom": 0, "band_gap_eV": 0.47, "band_gap_with_spin_orbit_eV": 0.45, "magnetic_order": "none"}, "notes_on_the_results": {"notes": ["At their nearest, the two edges' k-points lie 0.29 Å⁻¹ apart."]}, "run_times": {"this_property": ["HSE06 single point with band energies (14 atoms, 36 k-points, bands at 5 k-points): 27 s on 32 vCPUs (AMD EPYC).", "HSE06 single point with band energies (14 atoms, 10 k-points, bands at 2 k-points): 17 s on 16 vCPUs (AMD EPYC).", "HSE06+SOC single point with band energies (14 atoms, 10 k-points, bands at 2 k-points): 56 s on 32 vCPUs (AMD EPYC).", "Together these used 49 vCPU-minutes."]}}